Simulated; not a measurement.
{"fragment": "O", "formula": "O", "covered_by": "PF3*, 3 in the cell, or 2.9 a nm²", "face": "Ir(111)", "about": "Part of a network of reactions for the thermal atomic layer deposition of Ir on itself. The slab was cut from the crystal at rev-vdW-DF2's lattice (a = 3.859 Å), and is 11.1 Å thick, with its lowest 67% of atoms held. In rev-vdW-DF2's tests of this slab with Cl, CO and an adatom, a finer k-mesh than the energies' moved an energy of adsorption by up to 0.02 eV (1.0%), a wider cell (where the site was the same) by 0.05 eV (2.3%), and more held layers by 0.06 eV (2.9%), where the percentages are of those energies' mean size.", "method": "Plane-wave PAW DFT in our DFT code. rev-vdW-DF2 made the structures and vibrations, from starts that learned potentials proposed, and r²SCAN+rVV10, optB88-vdW and RPBE are single points on those structures. optB88-vdW is close kin to rev-vdW-DF2, so their agreement shows little. RPBE has no dispersion, so it binds large fragments too weakly, to the slab and to each other. A star marks what is adsorbed. Energies are electronic, with no zero-point energy unless they say so. PET-MAD ran with D3 dispersion. The slab is Ir96, with its lowest 64 atoms held, in a cell of 1.03 nm² by 27.5 Å, with a dipole correction. Its k-mesh is 2×2 shifted for structures and 3×3 shifted for energies, which are extrapolated from a Gaussian smearing of 0.2 eV. Each energy had a search for lower electronic states. rev-vdW-DF2's also tested for a magnet, and the other methods have spin only where it found one. In a bond or a structure the slab's atoms are marked (s) and the layer's (l), and z is from the slab's highest atom under the layer alone. Atoms count as bonded within 1.22 times the sum of their covalent radii plus 0.1 Å, and hollows of different stacking aren't told apart. Wavenumbers are with the slab held still, so by the reduced mass the stretch of a bond to one of its atoms is too low, by up to about half where that atom is much the lighter. The layer is held still too, so the stretch of a heavy atom's bond to one of its light atoms can be several times too low. The layer's copies are spectators, and whatever the equation names is added to them. Every structure has that same count, which stay whole on the slab but are arranged anew, and its energy is taken against the layer alone, as its own search arranged it, which needn't be the lowest way. What is added can squeeze the spectators into the rest of a small cell, which can cost more than on a wide face at this coverage. Only a metal atom that is added, bare or in a complex, may bond to spectators, and not if one of its ligands is their like. Any other bond to one counts as another species, and so as another step. Whether such a layer would form, or last at a process's temperature, isn't tested here.", "the_layer_alone_in_rev-vdW-DF2": {"copies_by_their_bonds": {"P to 1 Ir": 3}}, "known_errors": ["Against 9 binding energies of H, O and small molecules on Ru, Rh and Ir, derived from measurements, the mean absolute error was 0.33 eV (29% of the mean size) in rev-vdW-DF2, 0.49 (43%) in r²SCAN+rVV10, 0.33 (29%) in optB88-vdW and 0.29 (25%) in RPBE. In rev-vdW-DF2, all of them were too strong. RPBE's error is mostly that of NH₃ and two alkanes, which it binds too weakly or not at all. In rev-vdW-DF2, 7 differences between them of over 0.2 eV (0.61 on average) were 25% off, and 100% had the right sign. So rev-vdW-DF2 missed our pass mark (0.2 eV and 25%, with differences under 50% off and 85% right in sign). Trends between faces are barely tested. No measured case had a halogen, a precursor or a large ligand, or was on Mo or a compound.", "That check is of clean faces. Among spectators only two values were checked, water's binding among O on Ru and CO's barrier to burning among O on Rh (with 0.44 of a layer, against the measured 0.5), and the mean absolute error was 0.18 eV (20% of the mean size) in rev-vdW-DF2, 0.33 (37%) in r²SCAN+rVV10, 0.18 (21%) in optB88-vdW and 0.27 (30%) in RPBE. These are too few for a pass.", "A lower arrangement may exist. A fragment that is no step's reactant has seldom had such a start.", "Of 161 random states and tops on covered faces, a search twice as long from another seed found one lower by over 0.1 eV for 29 (18%), by 1.12 eV at most, and only a higher one for 25. It found one for 1 of the 2 that had none.", "In 14 random cases with no spin in the narrower cells, VASP's r²SCAN+rVV10 gave the saddles' heights over their two ends within 0.008 eV of this program's on average (1.0% of their mean size), and 0.04 eV at worst."], "search": "The learned potential PET-MAD relaxed 56 starts, and then 32 changes to the lowest. Another learned potential relaxed the lowest again. DFT relaxed 4 of the proposed structures.", "reaction": "H2O(g) → O* + H2(g)", "its_energy_eV": {"covered": {"rev-vdW-DF2": 0.52, "r²SCAN+rVV10": 0.51, "optB88-vdW": 0.47, "RPBE": 0.98, "range": "0.51 eV, 82% of their mean size (0.05 eV without RPBE)", "signs": "agree"}, "clean": {"rev-vdW-DF2": 0.44, "r²SCAN+rVV10": 0.42, "optB88-vdW": 0.4, "RPBE": 0.85}}, "rise_from_the_clean_face_eV": {"rev-vdW-DF2": 0.08, "r²SCAN+rVV10": 0.08, "optB88-vdW": 0.07, "RPBE": 0.13, "range": "0.06 eV, of values near zero (0.01 eV without RPBE)", "signs": "agree"}, "in_rev-vdW-DF2": {"bonded": "O to 3 Ir", "bonded_on_the_clean_face": "O to 3 Ir", "bonds_to_the_slab_Å": {"O1–Ir(s)": [2.03, 2.05, 2.06]}, "bader_charge_e": -0.77, "work_function_eV": {"the_layer_alone": 5.55, "with_it": 5.58}, "wavenumbers_cm-1": "336 367 496", "to_the_nearest_spectators_Å": ["O1–F(l) 2.88", "O1–F(l) 4.86", "O1–F(l) 5.20"], "structure_Å": "O1 0.00 0.00 1.10; Ir(s) 1.41 0.79 -0.16; Ir(s) 0.01 -1.61 -0.17; Ir(s) -1.38 0.80 -0.15; F(l) 1.51 -1.57 2.98; F(l) 0.59 4.46 2.95; F(l) -4.39 2.16 2.88"}, "run_times": ["a search for a fragment's layers with the learned potential PET-MAD (128 atoms): 2,328 s on 16 vCPUs (AMD EPYC).", "anneals by molecular dynamics, and relaxations with a learned potential, and not DFT (108 atoms): 124 s on one shared H100.", "relaxations with a learned potential, and not DFT, 2 runs (108 to 109 atoms): 2 s each on one shared H100.", "rev-vdW-DF2 relaxation of a slab in our DFT code, 8 runs (108 to 109 atoms): 72 to 271 s each on 16 vCPUs (AMD EPYC).", "rev-vdW-DF2 single point on a slab in our DFT code, with a search for lower electronic states, 3 runs (108 to 109 atoms): 36 to 475 s each on 16 vCPUs (AMD EPYC).", "a search for a fragment's poses with the learned potential PET-MAD (97 atoms): 48 s on 16 vCPUs (AMD EPYC).", "a search for a fragment's poses among spectators with the learned potential PET-MAD (109 atoms): 356 s on 16 vCPUs (Intel Xeon).", "r²SCAN+rVV10 single point on a slab in our DFT code, with a search for lower electronic states, 2 runs (108 to 109 atoms): 253 to 403 s each on 16 vCPUs (AMD EPYC, Intel Xeon).", "optB88-vdW single point on a slab in our DFT code, with a search for lower electronic states, 2 runs (108 to 109 atoms): 64 to 79 s each on 16 vCPUs (AMD EPYC).", "RPBE single point on a slab in our DFT code, with a search for lower electronic states, 2 runs (108 to 109 atoms): 71 to 172 s each on 16 vCPUs (AMD EPYC, Intel Xeon).", "rev-vdW-DF2 force constants of an adsorbate by finite differences in our DFT code (109 atoms): 182 s on 16 vCPUs (AMD EPYC)."]}